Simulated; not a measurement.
{"formula": "CaScInCl6", "space_group": "P-31c", "property": "effective masses", "method": {"name": "r²SCAN+rVV10 without spin–orbit coupling or phonons, as the bare bands' conductivity masses, averaged over each edge's carriers at 300 K", "program": "The DFT code and BoltzTraP2 26.3.1"}, "notes": ["A carrier's mass is the harmonic mean over directions.", "The distance to the next band is the least at one k-point, among the states within 0.1 eV of the edge.", "The remaining notes are on the crystal's structure and ground state.", "The gap of a halide in r²SCAN+rVV10 is typically 25 to 35% too narrow, by our tests."], "caution": "Some of these results are doubtful; see the notes after them.", "structure": {"cell": {"a": 6.859, "c": 12.925}, "sites": [["Ca", "2c", "1/3", "2/3", 0.25], ["Sc", "2d", "2/3", "1/3", 0.25], ["In", "2b", 0, 0, 0], ["Cl", "12i", 0.0247, 0.3863, 0.6371]], "relaxed_in": "r²SCAN+rVV10", "starting_structure": "a calculated one from the Alexandria database"}, "values": {"electron_mass_mₑ": 3.1, "electron_masses_by_direction_mₑ": {"in the ab plane": 3.7, "along c": 2.4}, "electron_density_of_states_mass_mₑ": 5.1, "effective_density_of_conduction_states_at_300_K_per_cm3": 2.9e+20, "conduction_bottom_at": "M", "distance_to_the_next_conduction_band_eV": 0.0, "hole_mass_mₑ": 0.93, "hole_masses_by_direction_mₑ": {"in the ab plane": 1.0, "along c": 0.81}, "hole_density_of_states_mass_mₑ": 0.89, "effective_density_of_valence_states_at_300_K_per_cm3": 2.1e+19, "valence_top_at": "Γ", "distance_to_the_next_valence_band_eV": 0.39}, "ground_state": {"method": "r²SCAN+rVV10", "program": "dft", "energy_above_hull_meV_per_atom": 21, "magnetic_order": "none"}, "notes_on_the_results": {"on_the_method": {"known_error": "We have no test on bands as narrow as its electrons', whose masses depend strongly on the functional, and whose real carriers often hop as small polarons, while in our tests the holes' masses of nine semiconductors were 13% off HSE06's."}}, "run_times": {"this_property": ["r²SCAN+rVV10 single point with band energies, 6 runs (18 atoms, 32 k-points): from 8 s (bands at 24 k-points) to 54 s (bands at 320 k-points) on 16 vCPUs (Intel Xeon), summing to 2.8 min.", "BoltzTraP2, band interpolation and Boltzmann transport (18 atoms, 8 bands, 208 irreducible k-points): 13 s on 4 vCPUs (AMD EPYC).", "Together these used 46 vCPU-minutes."]}}